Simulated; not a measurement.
{"formula": "Sr10CoFe4Mo5O30", "space_group": "P1", "property": "a calculation that gave no result", "of": {"calculation": "small strains"}, "method": {"name": "small strains, for the crystal as relaxed in r²SCAN+U (U = 2.3 eV on Co, 2.5 eV on Fe and 2.7 eV on Mo)", "program": "The DFT code for the ground state"}, "notes": ["The remaining notes are on the crystal's structure and ground state.", "The crystal's structure is within 0.1 Å of space group P-1.", "In our tests on oxides, the gap in r²SCAN with a U missed measured ones by 0.5 eV on average, and was about as often too wide as too narrow.", "r²SCAN+U can choose the wrong magnetic order, or give one to a crystal that really has none.", "With a U, an order of the d orbitals can distort a crystal far more than it really does."], "caution": "The crystal's structure or ground state is in some doubt; see the notes after the results.", "structure": {"cell": {"a": 7.979, "b": 9.661, "c": 9.689, "alpha": 80.16, "beta": 66.11, "gamma": 65.98}, "sites": [["Sr", "1a", 0, 0, 0], ["Sr", "1a", 0.0934, 0.6023, 0.2015], ["Sr", "1a", 0.1986, 0.1994, 0.397], ["Sr", "1a", 0.2961, 0.7987, 0.6029], ["Sr", "1a", 0.3965, 0.4008, 0.7959], ["Sr", "1a", 0.4912, 0.0024, 0.0014], ["Sr", "1a", 0.5978, 0.6002, 0.1965], ["Sr", "1a", 0.6947, 0.1991, 0.3998], ["Sr", "1a", 0.7964, 0.7992, 0.599], ["Sr", "1a", 0.8918, 0.4023, 0.7999], ["Co", "1a", 0.4455, 0.7008, 0.8991], ["Fe", "1a", 0.0454, 0.3005, 0.0994], ["Fe", "1a", 0.2462, 0.4996, 0.4993], ["Fe", "1a", 0.6448, 0.901, 0.3004], ["Fe", "1a", 0.8461, 0.0996, 0.6992], ["Mo", "1a", 0.1473, 0.8993, 0.2998], ["Mo", "1a", 0.345, 0.1003, 0.6998], ["Mo", "1a", 0.5452, 0.3016, 0.0983], ["Mo", "1a", 0.7463, 0.4999, 0.4988], ["Mo", "1a", 0.9445, 0.701, 0.9002], ["O", "1a", 0.0127, 0.9705, 0.5026], ["O", "1a", 0.0372, 0.4923, 0.9698], ["O", "1a", 0.0547, 0.1082, 0.2257], ["O", "1a", 0.0854, 0.6268, 0.6925], ["O", "1a", 0.1065, 0.079, 0.7114], ["O", "1a", 0.1794, 0.7193, 0.8895], ["O", "1a", 0.2125, 0.1689, 0.9037], ["O", "1a", 0.2373, 0.6965, 0.3676], ["O", "1a", 0.2554, 0.3035, 0.6315], ["O", "1a", 0.2823, 0.8311, 0.0925], ["O", "1a", 0.312, 0.28, 0.1109], ["O", "1a", 0.3789, 0.9242, 0.2868], ["O", "1a", 0.4081, 0.3707, 0.3081], ["O", "1a", 0.4349, 0.8957, 0.7695], ["O", "1a", 0.4545, 0.5056, 0.0306], ["O", "1a", 0.4778, 0.0327, 0.4959], ["O", "1a", 0.5121, 0.4811, 0.5087], ["O", "1a", 0.5849, 0.1187, 0.6896], ["O", "1a", 0.6079, 0.5732, 0.7035], ["O", "1a", 0.6362, 0.0951, 0.1726], ["O", "1a", 0.6543, 0.7097, 0.4276], ["O", "1a", 0.6786, 0.2302, 0.8961], ["O", "1a", 0.7146, 0.6765, 0.9071], ["O", "1a", 0.7777, 0.321, 0.0905], ["O", "1a", 0.8118, 0.7672, 0.1035], ["O", "1a", 0.8368, 0.2972, 0.5697], ["O", "1a", 0.855, 0.9014, 0.8279], ["O", "1a", 0.8794, 0.4348, 0.2943], ["O", "1a", 0.9124, 0.8827, 0.3075], ["O", "1a", 0.9779, 0.5226, 0.4911]], "relaxed_in": "r²SCAN+U (U = 2.3 eV on Co, 2.5 eV on Fe and 2.7 eV on Mo)", "starting_structure": "a calculated one from the Materials Project"}, "ground_state": {"method": "r²SCAN+U", "program": "dft", "energy_above_hull_meV_per_atom": 11, "magnetic_order": "ferrimagnetic"}, "notes_on_the_results": {"notes": ["A strained cell's calculation didn't finish.", "The remaining notes are on the crystal's structure and ground state.", "The crystal's relaxation began in space group I4/m with 50 atoms in the primitive cell, and didn't keep that symmetry.", "By learned potentials' estimate, a mixture with Sr₂₀CoFe₉Mo₁₀O₆₀ (from the Materials Project, space group P-1), which is not calculated here, lies about 4 meV per atom below the lowest calculated mixture of competing phases. That is too little for an estimate to count, so the energy above the hull may be too low. The estimate rests on a structure that a learned potential relaxed, and DFT didn't.", "The lowest calculated mixture of competing phases rests on the fitted energy of Co, with which that metal's compounds are usually off by 0.1 eV for each of its atoms, and seldom by over 0.3. Alloys and other metal-rich compounds of Co are left out in r²SCAN+U, and one of them might lower the mixture."]}, "run_times": {"this_calculation": ["r²SCAN+U relaxation in a fixed cell for the elastic constants, 2 runs (50 atoms, 120 k-points, spin-polarised, 17 steps): 5.5 to 6.5 h each on 16 vCPUs (Intel Xeon).", "r²SCAN+U relaxation in a fixed cell for the elastic constants, unfinished (50 atoms, 120 k-points, spin-polarised): 7.4 h on 16 vCPUs (Intel Xeon).", "Together these used 310 vCPU-hours."]}}